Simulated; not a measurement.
{"formula": "Ti6V7", "space_group": "R-3m", "property": "relaxed structure and formation energy", "method": {"name": "r²SCAN", "program": "dft", "known_error": "On alloys and other crystals with few anions or none in our tests, it missed measured formation enthalpies by 0.05 eV per atom and volumes by 1.5% on average. Its competing phases and elements may have used any of our builds. Put on one zero, their energies agreed within 0.13 meV per atom in nine of ten, but about one magnetic run in fifty ended in another state."}, "notes": ["A learned potential took the relaxation's first steps, and DFT finished it. No distortion of lower symmetry was looked for, except any that an order of spins or orbitals brings, so the crystal may be unstable against one.", "The hull is built from a list of measured and predicted phases of these elements, in the same method. Most of those were relaxed by a learned potential and then loosely by DFT, which in a few left the potential's cell as it was.", "In our tests the cohesive energies of 22 transition metals missed by 0.4 eV per atom on average, and a compound carries its elements' errors in proportion.", "The states at the Fermi level are averaged over about 0.1 eV.", "A label such as Ti1 counts that element's sites, in the structure's order.", "The formation energy is relative to ω-Ti (lower in r²SCAN than its usual form) and bcc V.", "Our list of phases has no other structure of this formula, so none was compared."], "caution": "Some of these results are doubtful; see the notes after them.", "values": {"formation_energy_eV_per_atom": 0.108, "energy_above_hull_meV_per_atom": 121, "cohesive_energy_eV_per_atom": 4.57, "band_gap_eV": 0.0, "states_at_fermi_level_per_eV_per_atom": 1.69, "unenhanced_sommerfeld_coefficient_mJ_per_K2_per_mol_of_atoms": 3.98, "density_g_per_cm3": 5.44, "volume_Å3_per_atom": 15.12, "magnetic_order": "none", "dimensions_of_bonding": 3, "is_polar": false, "nearest_neighbours_Å": {"Ti–Ti": 2.4, "V–V": 2.44, "Ti–V": 2.83}, "neighbours": {"Ti1": "9 Ti (3 at 2.84, 3 at 3.08 and 3 at 3.09 Å) and 6 V at 2.95 Å", "Ti2": "12 V (3 at 2.89, 6 at 2.93 and 3 at 2.96 Å) and 4 Ti (1 at 2.98 and 3 at 3.01 Å)", "Ti3": "8 Ti (1 at 2.40 and 7 at 2.98 to 3.09 Å) and 6 V at 2.83 Å", "V1": "6 V at 2.54 Å and 6 Ti at 2.89 Å [icosahedron]", "V2": "5 V (2 at 2.44, 2 at 2.48 and 1 at 2.54 Å) and 7 Ti at 2.83 to 2.96 Å [icosahedron]"}, "lowest_mixture_of_other_formulas": [{"formula": "TiV2", "space_group": "I4/mmm", "share_of_atoms": 0.808, "formation_energy_eV_per_atom": -0.016, "structure_is_from": "Alexandria"}, {"formula": "Ti", "share_of_atoms": 0.192}], "energy_above_that_mixture_meV_per_atom": 121}, "structure": {"cell": {"a": 4.922, "c": 28.109}, "sites": [["Ti", "6c", 0, 0, 0.1665], ["Ti", "6c", 0, 0, 0.3512], ["Ti", "6c", 0, 0, 0.4573], ["V", "3a", 0, 0, 0], ["V", "18h", 0.1651, 0.8349, 0.7413]], "relaxed_in": "r²SCAN", "before_relaxation": {"source": "a calculated one from the Open Quantum Materials Database", "space_group": "R-3m", "cell": {"a": 4.945, "c": 27.514}, "sites": [["Ti", "6c", 0, 0, 0.1661], ["Ti", "6c", 0, 0, 0.3509], ["Ti", "6c", 0, 0, 0.4567], ["V", "3a", 0, 0, 0], ["V", "18h", 0.1636, 0.8364, 0.7408]]}}, "notes_on_the_results": {"notes": ["Weak moments appear on a coarse mesh of k-points, but not on the finest. That is from parallel spins. Another start keeps up to 0.22 μB on an atom in its final run, but isn't counted as lower."]}, "run_times": {"relaxation_and_ground_state": ["The learned potential PET-OMat, first guess at the structure, which DFT may not use (13 atoms): 11 s on 4 vCPUs (AMD EPYC).", "r²SCAN single point, 11 runs (13 atoms): from 15 s (256 k-points, light settings) to 2.5 min (512 k-points, spin-polarised) on 4 vCPUs, summing to 13 min.", "r²SCAN single point, 13 runs (spin-polarised): from 26 s (26 atoms, 128 k-points, light settings) to 1.8 min (26 atoms, 256 k-points) on 16 vCPUs (AMD EPYC), summing to 13 min.", "r²SCAN relaxation, 2 runs (13 atoms, 242 k-points, spin-polarised): 2.5 min (9 steps) and 2.9 min (8 steps) on 4 vCPUs.", "r²SCAN single point with band energies (13 atoms, 256 k-points, bands at 150 k-points): 19 s on 4 vCPUs (AMD EPYC 9R45).", "Together these used 4.8 vCPU-hours."]}}